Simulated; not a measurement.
{"formula": "KLiPdF5", "space_group": "C2/c", "property": "relaxed structure and formation energy", "method": {"name": "r²SCAN", "program": "dft", "known_error": "On oxides and halides in our tests, it missed measured formation enthalpies by 0.07 eV per atom and volumes by 1% on average. Its competing phases and elements may have used any of our builds. Put on one zero, their energies agreed within 0.13 meV per atom in nine of ten, but about one magnetic run in fifty ended in another state."}, "notes": ["A learned potential took the relaxation's first steps, and DFT finished it. No distortion of lower symmetry was looked for, except any that an order of spins or orbitals brings, so the crystal may be unstable against one.", "The hull is built from a list of measured and predicted phases of these elements, in the same method. Most of those were relaxed by a learned potential and then loosely by DFT, which in a few left the potential's cell as it was.", "In our tests the cohesive energies of 22 transition metals missed by 0.4 eV per atom on average, and a compound carries its elements' errors in proportion.", "A label such as F1 counts that element's sites, in the structure's order.", "The formation energy is relative to bcc K, bcc Li, fcc Pd (ferromagnetic in r²SCAN, unlike the real metal; the moments lower that metal by about 10 meV per Pd atom) and F₂ molecules.", "Our list of phases has no other structure of this formula, so none was compared.", "r²SCAN can choose the wrong magnetic order, or give one to a crystal that really has none."], "caution": "Some of these results are doubtful; see the notes after them.", "values": {"formation_energy_eV_per_atom": -2.337, "energy_above_hull_meV_per_atom": 35, "cohesive_energy_eV_per_atom": 3.7, "band_gap_eV": 0.84, "gap_is_direct": false, "least_direct_gap_eV": 0.87, "density_g_per_cm3": 3.39, "volume_Å3_per_atom": 15.14, "magnetic_order": "antiferromagnetic", "kind_of_order_is_decided_in_this_method": true, "net_moment_μB_per_formula_unit": 0.0, "dimensions_of_bonding": 3, "is_polar": false, "nearest_neighbours_Å": {"Li–F": 1.9, "Pd–F": 1.96, "K–F": 2.58}, "neighbours": {"K": "7 F at 2.58 to 2.82 Å", "Li": "4 F (2 at 1.90 and 2 at 1.91 Å) [LiF₄ tetrahedron, angles 98 to 129°]", "Pd": "6 F (2 at 1.96, 2 at 1.98 and 2 at 2.11 Å) [PdF₆ octahedron, angles 86 to 94°]", "F1": "2 Pd at 2.11 Å (160° apart) and 1 K at 2.58 Å", "F2": "1 Li at 1.90 Å, 1 Pd at 1.96 Å and 1 K at 2.63 Å", "F3": "1 Li at 1.91 Å, 1 Pd at 1.98 Å and 2 K at 2.66 and 2.82 Å"}, "shortest_distances_of_other_pairs_Å": {"Li–Pd": 3.39, "K–Li": 3.45, "K–Pd": 3.6}, "lowest_mixture_of_other_formulas": [{"formula": "K2PdF6", "space_group": "P-3m1", "share_of_atoms": 0.562, "formation_energy_eV_per_atom": -2.335, "structure_is_from": "the Materials Project"}, {"formula": "LiF", "space_group": "Fm-3m", "share_of_atoms": 0.25, "formation_energy_eV_per_atom": -3.171, "structure_is_from": "the Materials Project"}, {"formula": "PdF2", "space_group": "Pa-3", "share_of_atoms": 0.188, "formation_energy_eV_per_atom": -1.412, "structure_is_from": "the Materials Project"}], "energy_above_that_mixture_meV_per_atom": 35}, "structure": {"cell": {"a": 7.264, "b": 9.061, "c": 8.096, "beta": 114.59}, "sites": [["K", "4e", 0, 0.0743, 0.25], ["Li", "4e", 0, 0.4551, 0.25], ["Pd", "4c", 0.25, 0.25, 0], ["F", "4e", 0, 0.7901, 0.25], ["F", "8f", 0.0679, 0.3181, 0.107], ["F", "8f", 0.2475, 0.4533, 0.91]], "relaxed_in": "r²SCAN", "before_relaxation": {"source": "a calculated one from the Alexandria database", "space_group": "C2/c", "cell": {"a": 7.385, "b": 9.191, "c": 8.244, "beta": 114.63}, "sites": [["K", "4e", 0, 0.0725, 0.25], ["Li", "4e", 0, 0.4558, 0.25], ["Pd", "4c", 0.25, 0.25, 0], ["F", "4e", 0, 0.7851, 0.25], ["F", "8f", 0.0679, 0.316, 0.1079], ["F", "8f", 0.2489, 0.4539, 0.913]]}}, "notes_on_the_results": {"notes": ["Through its 4 F, Li shares corners with 4 Pd. Through its 6 F, Pd shares corners with 4 Li and 2 Pd (Pd–F–Pd 160°). That count leaves out K.", "The PdF₂ in the mixture lies 2 meV per atom below its usual form, which is in space group P4_2/mnm (COD 2310524).", "The band gap is indirect, from the zone-boundary point k = (0.5, 0.5, 0) to the zone-boundary point k = (0, 1, 0). The least direct gap lies at a point near k = (0.24, 0.8, 0.27). Here k is in the reciprocal axes of the conventional cell.", "Without a U, the gap in r²SCAN of a compound with moments on an open d shell can be several times too narrow."]}, "run_times": {"relaxation_and_ground_state": ["The learned potential PET-MAD, first guess at the structure, which DFT may not use (16 atoms): 12 s on 4 vCPUs (AMD EPYC).", "r²SCAN single point, 7 runs (16 atoms): from 15 s (96 k-points, light settings) to 32 s (100 k-points, light settings) on 4 vCPUs (Intel Xeon), summing to 2.5 min.", "r²SCAN single point, 14 runs: from 7 s (16 atoms, 360 k-points) to 39 s (16 atoms, 240 k-points) on 16 vCPUs, summing to 5.2 min.", "r²SCAN relaxation, 7 runs (16 atoms): from 8 s (100 k-points, 6 steps) to 56 s (160 k-points, spin-polarised, 12 steps) on 16 vCPUs, summing to 2.5 min.", "r²SCAN single point with band energies, 3 runs (16 atoms, 160 k-points, spin-polarised): from 44 s (bands at 45 k-points) to 57 s (bands at 112 k-points) on 16 vCPUs (Intel Xeon), summing to 2.6 min.", "Together these used 2.9 vCPU-hours."]}}